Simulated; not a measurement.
{"formula": "CaZn2WN4", "space_group": "Pmn2_1", "property": "elastic stiffness", "method": {"name": "r²SCAN, from the stresses under strains of about 1% with the atoms relaxed, at 0 K", "program": "dft", "known_error": "In our tests of r²SCAN on semiconductors and insulators without moments, the bulk modulus was typically 6% from the measured one (167 crystals), and the shear modulus 4%, mostly too high (57)."}, "notes": ["The constants are the independent ones, in Voigt's notation, with x along a and y in the plane of a and b.", "The first three moduli are a polycrystal's, as Hill's means of Reuss's and Voigt's bounds, and they give the sound speeds and the Debye temperature. The hydrostatic bulk modulus is a single crystal's, in the limit of zero pressure. The minimum conductivity is Cahill's estimate of what vibrations alone would carry in the same solid fully disordered, at high temperature, and isn't the crystal's.", "An elastically stable crystal can still have unstable vibrations.", "The values leave out spin–orbit coupling.", "The remaining notes are on the crystal's structure and ground state.", "The gap in r²SCAN is typically 20 to 30% too narrow, by our tests."], "values": {"bulk_modulus_GPa": 131, "shear_modulus_GPa": 49.3, "young_modulus_GPa": 131, "poisson_ratio": 0.33, "elastically_stable": true, "elastic_constants_GPa": {"C11": 225, "C12": 122, "C13": 106, "C22": 165, "C23": 79.6, "C33": 200, "C44": 38.4, "C55": 60.1, "C66": 61.9}, "density_g_per_cm3": 6.33, "hydrostatic_bulk_modulus_GPa": 128, "bulk_modulus_bounds_GPa": [128, 134], "shear_modulus_bounds_GPa": [47.6, 50.9], "universal_anisotropy_index": 0.39, "bulk_over_shear_modulus": 2.66, "young_moduli_along_x_y_z_GPa": [121, 95.7, 145], "linear_compressibilities_along_x_y_z_per_TPa": [0.91, 3.98, 2.94], "longitudinal_sound_speed_km_per_s": 5.57, "transverse_sound_speed_km_per_s": 2.79, "mean_sound_speed_km_per_s": 3.13, "debye_temperature_K": 392, "minimum_lattice_thermal_conductivity_W_per_m_K": 1.1}, "structure": {"cell": {"a": 7.142, "b": 5.632, "c": 5.36}, "sites": [["Ca", "2a", 0, 0.1861, 0], ["Zn", "4b", 0.2472, 0.3262, 0.4836], ["W", "2a", 0, 0.8096, 0.4788], ["N", "2a", 0, 0.1388, 0.5475], ["N", "2a", 0, 0.7783, 0.1318], ["N", "4b", 0.2107, 0.6621, 0.6099]], "relaxed_in": "r²SCAN", "starting_structure": "a calculated one from the Alexandria database"}, "ground_state": {"method": "r²SCAN", "program": "dft", "energy_above_hull_meV_per_atom": 4, "magnetic_order": "none"}, "run_times": {"this_property": ["r²SCAN relaxation in a fixed cell for the elastic constants, 7 runs (16 atoms, 96 k-points): from 12 s (3 steps) to 27 s (5 steps) on 16 vCPUs (AMD EPYC), summing to 2.5 min."]}}